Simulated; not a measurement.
{"formula": "Ag2PbZrCl8", "space_group": "P-1", "property": "Bader charges", "method": {"name": "r²SCAN+rVV10, with Bader's analysis of the density", "program": "our DFT code", "known_error": "In our tests on over 100 crystals, our DFT code's and VASP's mean charges of an element differed by 0.01 e in the median, and by about 0.3 e at most, in perchlorates, where our DFT code's match a calculation with all the electrons."}, "notes": ["A Bader charge is not an oxidation state: in a salt it's usually smaller, and in an alloy it also counts how the atoms share the space.", "Our own script averages the atoms' charges, and gives any maximum of the density on a bond between two like atoms of a non-metal or metalloid to those atoms.", "The values leave out spin–orbit coupling.", "The remaining notes are on the crystal's structure and ground state.", "r²SCAN+rVV10 puts Cu's and Ag's filled d levels too high, so such a compound's gap is typically 1 to 2 eV too narrow, and can close.", "With spin–orbit coupling a gap in r²SCAN+rVV10 is usually too narrow, so it needn't be nearer the real one than the gap without."], "caution": "The crystal's structure or ground state is in some doubt; see the notes after the results.", "structure": {"cell": {"a": 6.472, "b": 6.311, "c": 8.265, "alpha": 69.72, "beta": 88.46, "gamma": 78.96}, "sites": [["Ag", "2i", 0.4875, 0.2747, 0.2076], ["Pb", "1a", 0, 0, 0], ["Zr", "1b", 0, 0, 0.5], ["Cl", "2i", 0.0623, 0.2837, 0.2104], ["Cl", "2i", 0.1337, 0.2249, 0.6521], ["Cl", "2i", 0.3558, 0.7792, 0.501], ["Cl", "2i", 0.4135, 0.7398, 0.0849]], "relaxed_in": "r²SCAN+rVV10", "starting_structure": "a calculated one from the Alexandria database"}, "values": {"mean_charges_e": {"Ag": 0.61, "Pb": 1.36, "Zr": 2.44, "Cl": -0.63}, "mean_basin_volumes_Å3": {"Ag": 21.4, "Pb": 24.5, "Zr": 11.7, "Cl": 28.9}}, "ground_state": {"method": "r²SCAN+rVV10", "program": "our DFT code", "energy_above_hull_meV_per_atom": 45, "magnetic_order": "none"}, "notes_on_the_results": {"notes": ["The remaining notes are on the crystal's structure and ground state.", "The crystal's relaxation moved far from the starting structure."]}, "run_times": {"this_property": ["Our DFT code, r²SCAN+rVV10 single point with Bader charges (12 atoms, 144 k-points): 26 s on 16 vCPUs (Intel Xeon)."]}}